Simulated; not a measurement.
{"formula": "Zr3FeRh2", "space_group": "P4/mmm", "property": "Bader charges", "method": {"name": "r²SCAN, with Bader's analysis of the density", "program": "our DFT code", "known_error": "In our tests on over 100 crystals, our DFT code's and VASP's mean charges of an element differed by 0.01 e in the median, and by about 0.3 e at most, in perchlorates, where our DFT code's match a calculation with all the electrons."}, "notes": ["Sites are numbered by element in the order of the structure's list, and are given only where an element's atoms differ by 0.05 e or more.", "A Bader charge is not an oxidation state: in a salt it's usually smaller, and in an alloy it also counts how the atoms share the space.", "Our own script averages the atoms' charges, and gives any maximum of the density on a bond between two like atoms of a non-metal or metalloid to those atoms.", "Electrons between the atoms, as in an electride, count as an atom's unless the density has a maximum there.", "The remaining notes are on the crystal's structure and ground state.", "r²SCAN puts the magnetic metals Cr, Fe and Co too low in energy beside many of their compounds, so one that has been made can seem unstable, most of all where that element is among its competing phases.", "r²SCAN can give a metal moments that are too large, or that the real one lacks, and can choose the wrong order."], "structure": {"cell": {"a": 3.264, "c": 9.737}, "sites": [["Zr", "1a", 0, 0, 0], ["Zr", "2g", 0, 0, 0.3404], ["Fe", "1d", 0.5, 0.5, 0.5], ["Rh", "2h", 0.5, 0.5, 0.1632]], "relaxed_in": "r²SCAN", "starting_structure": "a calculated one from the Alexandria database"}, "values": {"mean_charges_e": {"Zr": 1.45, "Fe": -1.2, "Rh": -1.57}, "charges_of_unlike_sites_e": {"Zr1": 1.6, "Zr2": 1.37}, "mean_basin_volumes_Å3": {"Zr": 14.0, "Fe": 18.3, "Rh": 21.8}}, "ground_state": {"method": "r²SCAN", "program": "our DFT code", "energy_above_hull_meV_per_atom": 54, "magnetic_order": "ferromagnetic"}, "run_times": {"this_property": ["Our DFT code, r²SCAN single point with Bader charges (6 atoms, 968 k-points, spin-polarised): 70 s on 4 vCPUs (AMD EPYC)."]}}